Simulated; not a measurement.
{"material": "amorphous SiO₂/largely crystalline HfO₂ with an oxide layer of 50% Gd and 50% Nb", "family": "dipole layers between amorphous silica and largely crystalline hafnia", "design": {"dopant": "Nb", "codopant": "Gd", "share": 50}, "added_cations_1e14_per_cm2": {"Gd": 3.63, "Nb": 3.63}, "method": "Learned potentials made this structure. NEP89 quenched the two films, and PET-MAD relaxed them, and then, with every mass set to 25 u, melted the middle of the stack at 5000 K, held it at 3200 K for 4.5 ps, cooled it to 1400 K in 9 ps and then to 100 K, and relaxed it. r²SCAN in VASP at 420 eV (PAW, Γ point, dipole correction) then relaxed it for up to 12 steps, towards 0.12 eV/Å. Atoms tagged 0 stayed where the potentials put them, and those tagged 2 moved as one body. A threshold shift is the vacuum step of a blank, which is the same stack with a layer of HfO₂, less this stack's. The learned potential is poor for open 4f shells, so it melted Y in place of Gd, and only the DFT relaxation tells the two apart. There Gd is trivalent, with its 4f electrons held in the core, so their levels are left out of the gap. Our DFT code has no PAW file of Eu, Gd or Yb with 4f in the core, so VASP calculated these cells. The undoped ones are our DFT code's.", "check_against_measurements": "This method missed its check: for six elements, differences between mean shifts were 0.32 V off, where 0.25 was allowed and predicting no change gives 0.44. That supports a large change's direction, and not its size. The other quantities are unchecked. Measured with Gd alone, in other stacks: about −0.35 V from a cap of unknown dose, though +0.11 V without the gate's silicon overlayer (Caraveo-Frescas et al., Applied Physics Letters, 2012). No measured shift was compared for Nb.", "limits": "There is no silicon channel, gate metal or fixed charge, and the layer was put at the interface by hand. The potentials have no explicit long-range electrostatics. PET-MAD's energies favour large dipoles more than r²SCAN's do, so it probably exaggerates differences between layers. The slab's free faces can set its gap. The melt's height is fixed by an assumed volume for each oxide, which the added thickness mostly repeats.", "note": "This is one small glass. Its step scatters from glass to glass by 0.6 to 1.2 V, depending on the layer, so only the mean of many is a prediction. A state's shares are of its weight inside VASP's PAW spheres, and another division would give other shares.", "zero_of_the_shifts": "The blank only adds HfO₂ to HfO₂, which should shift nothing, yet its vacuum step lies 0.26 ± 0.05 V from that of the stack with no layer, for an unknown cause. So the zero of these shifts is unsure by about that much, and those from the blank were mostly more negative than the measured ones. This layer's mean shift is negative from the blank and positive from the stack with no layer, so the calculation doesn't show which way it moves a threshold.", "threshold_shift_of_all_cells_V": {"mean": -0.213, "standard_error": 0.074, "cells": 127, "mean_from_the_stack_with_no_layer": 0.05}, "r2SCAN": {"vacuum_step_hafnia_less_silica_eV": -0.12, "slab_gap_eV": 3.029, "highest_filled_state_shares": {"O": 0.92, "Si": 0.0, "Hf": 0.08, "Nb": 0.0, "Gd": 0.0}, "lowest_empty_state_shares": {"O": 0.15, "Si": 0.0, "Hf": 0.06, "Nb": 0.77, "Gd": 0.01}, "threshold_shift_V": -1.52, "largest_force_left_eV_per_angstrom": 0.18, "dopants": {"Gd": {"effective_coordination_number": 5.13, "oxygen_bond_angstrom": 2.282, "share_of_its_oxygens_on_Si": 0.27, "share_of_its_oxygens_on_Hf": 0.64}, "Nb": {"effective_coordination_number": 4.35, "oxygen_bond_angstrom": 1.917, "share_of_its_oxygens_on_Si": 0.22, "share_of_its_oxygens_on_Hf": 0.61}}, "Si_O_Si_bridges": 42, "oxygens_on_one_Si": 11, "O_O_bonds": 0}, "HSE06_on_that_structure": {"slab_gap_eV": 4.053}, "structure_from_the_learned_potentials": {"cell_angstrom": [10.5, 10.5, 30.0], "elements": "O O Si O Si O Si O O O O Si O Si O O Si O O O O O O Si O O O O Si O O O Si Si Si O O Si O O Si O Si O O Si Si O O Si O Si Si O Si Si O O O O O O O O O O O Si O O Si Si O O Hf Hf O O O Hf Hf O O O O Hf Hf O Hf O Hf Hf O O O O O O O Hf Hf O O O O O O O O O Hf Hf O O O Hf Hf O O Hf O Hf O O O O Hf O Hf Hf O Hf Hf O O O O O Hf O Hf O O O Nb O Gd O O O O Nb O O O O O Gd O O O O Gd Nb O Nb O Gd", "tags": "000011001110110101010000001100001000010110110011101011110100011001001010111221221112122122212111212211112111122112121222212221112221122212121221111111111111111111111111", "positions_angstrom": [[2.664, 7.051, 7.702], [5.564, 3.476, 8.173], [6.219, 0.589, 7.203], [2.446, 10.055, 9.113], [4.654, 2.592, 14.635], [7.586, 10.337, 10.784], [6.163, 3.412, 6.672], [1.375, 8.033, 5.669], [3.896, 8.379, 18.16], [6.69, 6.714, 10.314], [5.651, 10.157, 12.919], [8.824, 4.387, 7.49], [5.06, 7.328, 12.451], [4.418, 2.165, 11.58], [7.292, 1.156, 8.315], [7.905, 3.113, 13.339], [5.41, 6.345, 6.179], [4.007, 6.962, 10.104], [6.736, 7.254, 5.87], [0.185, 0.082, 10.256], [0.376, 8.959, 7.92], [8.032, 5.595, 8.17], [9.531, 3.603, 8.731], [0.558, 3.048, 8.753], [3.46, 4.846, 8.751], [6.916, 9.828, 6.468], [1.38, 8.75, 16.322], [5.665, 1.192, 10.735], [0.179, 8.973, 6.322], [4.008, 6.889, 5.485], [3.392, 2.081, 8.773], [5.607, 4.732, 5.855], [0.804, 4.284, 11.418], [7.649, 8.38, 6.66], [3.836, 6.4, 8.629], [9.908, 4.815, 6.35], [5.872, 1.86, 6.206], [7.389, 3.959, 14.716], [5.21, 6.528, 7.778], [1.083, 8.231, 10.38], [8.868, 2.81, 12.069], [7.77, 8.082, 8.271], [5.343, 7.432, 10.865], [9.293, 6.937, 10.052], [9.162, 8.438, 6.023], [3.307, 0.58, 8.151], [7.933, 6.811, 9.242], [7.593, 5.49, 14.435], [9.705, 4.135, 11.756], [0.934, 4.253, 6.244], [10.083, 7.471, 12.503], [4.21, 3.451, 9.037], [7.304, 1.218, 9.956], [2.531, 6.048, 16.478], [0.93, 9.483, 9.35], [6.067, 10.154, 11.398], [0.987, 2.714, 5.623], [4.527, 3.459, 10.627], [1.383, 4.032, 7.774], [1.86, 5.415, 5.611], [4.829, 0.07, 7.899], [1.099, 3.123, 10.277], [8.072, 2.402, 10.704], [2.594, 0.757, 6.696], [7.766, 3.491, 6.691], [9.856, 1.668, 12.77], [0.278, 0.039, 5.815], [2.464, 6.873, 6.082], [5.389, 9.021, 10.526], [0.528, 1.597, 8.004], [0.077, 7.124, 11.03], [1.073, 1.298, 6.474], [7.676, 0.93, 14.764], [9.371, 7.83, 16.457], [10.102, 5.176, 19.909], [2.618, 8.668, 24.094], [1.148, 8.671, 22.701], [5.926, 3.466, 15.172], [9.118, 8.679, 22.494], [2.62, 1.666, 24.094], [8.863, 2.093, 20.3], [9.986, 1.373, 18.828], [6.367, 6.784, 17.073], [1.472, 10.42, 24.515], [4.677, 0.853, 18.429], [2.619, 5.164, 24.092], [0.036, 3.418, 22.979], [2.828, 2.415, 19.944], [7.872, 5.17, 24.078], [3.917, 6.917, 24.464], [5.282, 6.919, 22.988], [6.571, 10.5, 18.486], [3.916, 10.417, 24.469], [8.316, 3.932, 19.792], [0.029, 6.874, 20.913], [8.286, 6.49, 19.34], [9.119, 1.669, 22.496], [4.185, 8.253, 15.346], [1.151, 5.167, 22.696], [5.28, 10.418, 22.991], [3.325, 5.352, 20.393], [0.163, 10.398, 20.867], [5.958, 9.914, 16.622], [1.613, 4.898, 19.786], [3.864, 8.672, 22.508], [5.199, 6.834, 20.892], [0.335, 8.414, 18.606], [5.171, 3.637, 20.801], [8.414, 9.811, 17.907], [6.394, 8.67, 22.695], [5.283, 3.418, 22.988], [1.385, 1.13, 19.687], [10.485, 3.241, 20.852], [6.396, 1.667, 22.702], [0.492, 3.151, 14.948], [0.037, 6.919, 22.977], [1.064, 8.547, 20.415], [9.169, 6.922, 24.446], [6.726, 10.416, 24.513], [7.871, 8.67, 24.08], [9.122, 5.171, 22.493], [4.377, 6.784, 17.149], [1.472, 3.419, 24.515], [9.167, 10.421, 24.457], [3.868, 1.665, 22.508], [2.715, 7.296, 20.423], [1.868, 4.676, 14.596], [3.368, 3.474, 15.029], [7.874, 1.668, 24.084], [0.034, 10.421, 22.981], [3.916, 3.414, 24.464], [10.433, 9.954, 17.298], [4.626, 1.742, 20.272], [6.396, 5.17, 22.694], [6.727, 3.422, 24.509], [1.474, 6.916, 24.51], [0.286, 6.013, 15.154], [9.167, 3.42, 24.45], [7.863, 7.742, 17.922], [3.868, 5.165, 22.508], [4.35, 8.622, 20.22], [1.15, 1.67, 22.699], [6.728, 6.92, 24.508], [2.598, 9.934, 20.118], [0.752, 6.916, 16.766], [7.406, 8.689, 14.462], [3.524, 10.182, 16.805], [8.438, 3.275, 15.791], [10.186, 0.541, 15.589], [4.498, 5.499, 18.723], [1.659, 0.485, 17.794], [9.535, 2.06, 14.812], [4.566, 1.052, 15.162], [2.662, 6.376, 13.715], [6.341, 8.699, 19.192], [3.105, 1.301, 11.612], [4.955, 2.572, 13.02], [8.937, 7.113, 14.305], [2.47, 9.249, 13.034], [1.686, 4.013, 12.714], [0.978, 5.768, 10.855], [6.989, 1.494, 19.761], [6.56, 5.281, 19.977], [6.428, 10.168, 14.79], [0.008, 5.741, 17.991], [3.584, 7.915, 13.588], [5.149, 10.379, 20.906], [1.272, 0.365, 12.035]]}, "structure_after_r2SCAN": {"cell_angstrom": [10.5, 10.5, 30.0], "elements": "O O Si O Si O Si O O O O Si O Si O O Si O O O O O O Si O O O O Si O O O Si Si Si O O Si O O Si O Si O O Si Si O O Si O Si Si O Si Si O O O O O O O O O O O Si O O Si Si O O Hf Hf O O O Hf Hf O O O O Hf Hf O Hf O Hf Hf O O O O O O O Hf Hf O O O O O O O O O Hf Hf O O O Hf Hf O O Hf O Hf O O O O Hf O Hf Hf O Hf Hf O O O O O Hf O Hf O O O Nb O Gd O O O O Nb O O O O O Gd O O O O Gd Nb O Nb O Gd", "tags": "000011001110110101010000001100001000010110110011101011110100011001001010111221221112122122212111212211112111122112121222212221112221122212121221111111111111111111111111", "positions_angstrom": [[2.664, 7.051, 7.702], [5.564, 3.476, 8.173], [6.219, 0.589, 7.203], [2.446, 10.055, 9.113], [4.863, 2.327, 14.635], [7.702, 10.231, 10.692], [6.163, 3.412, 6.672], [1.375, 8.033, 5.669], [4.329, 7.993, 18.103], [6.749, 6.653, 10.265], [5.889, 10.001, 12.886], [8.824, 4.387, 7.49], [5.262, 7.205, 12.396], [4.546, 2.083, 11.563], [7.292, 1.156, 8.315], [8.07, 2.877, 13.382], [5.41, 6.345, 6.179], [4.039, 6.951, 10.102], [6.736, 7.254, 5.87], [0.218, -0.011, 10.302], [0.376, 8.959, 7.92], [8.032, 5.595, 8.17], [9.531, 3.603, 8.731], [0.558, 3.048, 8.753], [3.46, 4.846, 8.751], [6.916, 9.828, 6.468], [1.752, 8.589, 16.266], [5.812, 1.133, 10.73], [0.179, 8.973, 6.322], [4.008, 6.889, 5.485], [3.392, 2.081, 8.773], [5.607, 4.732, 5.855], [0.924, 4.194, 11.437], [7.649, 8.38, 6.66], [3.836, 6.4, 8.629], [9.908, 4.815, 6.35], [5.872, 1.86, 6.206], [7.584, 3.693, 14.775], [5.21, 6.528, 7.778], [1.181, 8.142, 10.306], [9.044, 2.653, 12.11], [7.77, 8.082, 8.271], [5.418, 7.385, 10.813], [9.374, 6.904, 10.009], [9.162, 8.438, 6.023], [3.307, 0.58, 8.151], [7.994, 6.81, 9.23], [7.773, 5.228, 14.507], [9.849, 4.024, 11.875], [0.934, 4.253, 6.244], [10.246, 7.374, 12.458], [4.21, 3.451, 9.037], [7.423, 1.156, 9.948], [2.892, 5.816, 16.369], [0.953, 9.435, 9.351], [6.204, 10.061, 11.355], [0.987, 2.714, 5.623], [4.587, 3.395, 10.619], [1.383, 4.032, 7.774], [1.86, 5.415, 5.611], [4.829, 0.07, 7.899], [1.134, 3.06, 10.255], [8.254, 2.276, 10.729], [2.594, 0.757, 6.696], [7.766, 3.491, 6.691], [10.065, 1.51, 12.751], [0.278, 0.039, 5.815], [2.464, 6.873, 6.082], [5.462, 8.972, 10.472], [0.528, 1.597, 8.004], [0.184, 7.039, 10.972], [1.073, 1.298, 6.474], [8.016, 0.623, 14.696], [9.678, 7.533, 16.405], [10.554, 4.874, 19.833], [3.195, 8.297, 23.937], [1.725, 8.3, 22.544], [6.123, 3.189, 15.221], [9.696, 8.308, 22.336], [3.197, 1.295, 23.936], [9.292, 1.776, 20.211], [10.388, 1.006, 18.756], [6.789, 6.303, 17.26], [2.05, 10.048, 24.358], [5.113, 0.58, 18.355], [3.196, 4.793, 23.934], [0.613, 3.046, 22.821], [3.319, 2.169, 19.912], [8.45, 4.798, 23.921], [4.494, 6.546, 24.307], [5.859, 6.547, 22.831], [6.956, 10.161, 18.511], [4.493, 10.046, 24.312], [8.827, 3.614, 19.7], [0.567, 6.561, 20.778], [8.772, 6.193, 19.326], [9.696, 1.297, 22.339], [4.565, 7.986, 15.328], [1.728, 4.796, 22.538], [5.857, 10.047, 22.834], [3.757, 4.972, 20.29], [0.683, 10.041, 20.749], [6.354, 9.613, 16.627], [2.039, 4.581, 19.663], [4.442, 8.301, 22.351], [5.694, 6.432, 20.727], [0.775, 8.141, 18.5], [5.708, 3.278, 20.655], [8.81, 9.505, 17.947], [6.972, 8.298, 22.538], [5.86, 3.046, 22.831], [1.815, 0.936, 19.723], [11.053, 2.77, 20.679], [6.974, 1.295, 22.544], [0.716, 2.983, 14.874], [0.615, 6.547, 22.82], [1.599, 8.228, 20.288], [9.747, 6.55, 24.289], [7.304, 10.045, 24.356], [8.449, 8.298, 23.923], [9.7, 4.799, 22.336], [4.77, 6.436, 17.061], [2.049, 3.047, 24.358], [9.745, 10.05, 24.299], [4.446, 1.294, 22.35], [3.208, 6.938, 20.338], [2.13, 4.468, 14.573], [3.552, 3.169, 15.018], [8.451, 1.296, 23.927], [0.611, 10.05, 22.824], [4.494, 3.043, 24.307], [10.811, 9.816, 17.379], [5.083, 1.419, 20.201], [6.974, 4.798, 22.537], [7.304, 3.051, 24.352], [2.052, 6.544, 24.352], [0.609, 5.788, 15.086], [9.744, 3.049, 24.292], [8.291, 7.438, 17.941], [4.446, 4.793, 22.351], [4.843, 8.242, 20.15], [1.728, 1.298, 22.542], [7.306, 6.549, 24.351], [3.119, 9.642, 20.05], [1.11, 6.744, 16.721], [7.592, 8.352, 14.384], [3.87, 9.898, 16.833], [8.648, 3.018, 15.841], [10.529, 0.342, 15.65], [4.77, 5.11, 18.554], [2.067, 0.278, 17.845], [9.783, 1.822, 14.83], [4.852, 0.774, 15.13], [2.937, 6.132, 13.66], [6.767, 8.311, 19.114], [3.262, 1.172, 11.567], [5.126, 2.41, 13.008], [9.193, 6.826, 14.294], [2.69, 9.058, 13.04], [1.896, 3.897, 12.658], [1.046, 5.661, 10.807], [7.451, 1.222, 19.64], [6.96, 4.926, 19.554], [6.698, 9.891, 14.766], [0.417, 5.49, 17.931], [3.821, 7.713, 13.598], [5.741, 10.026, 20.724], [1.442, 0.166, 12.073]]}, "run_times": ["melt and quench of 2 cells with the learned potential PET-MAD, 64 runs (168 atoms): 2,176 to 6,065 s each on 4 vCPUs (AMD EPYC, Intel Xeon).", "r²SCAN relaxation in VASP, 128 runs (168 atoms): 936 to 8,833 s each on 16 vCPUs (AMD EPYC, Intel Xeon).", "HSE06 single point in VASP, 4 runs (168 atoms): 1,689 to 2,091 s each on 16 vCPUs (AMD EPYC)."]}